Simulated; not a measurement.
{"material": "amorphous SiO₂/largely crystalline HfO₂ with an oxide layer of 75% Th and 25% Ba", "family": "dipole layers between amorphous silica and largely crystalline hafnia", "design": {"dopant": "Th", "codopant": "Ba", "share": 25}, "added_cations_1e14_per_cm2": {"Ba": 1.81, "Th": 5.44}, "method": "Learned potentials made this structure. NEP89 quenched the two films, and PET-MAD relaxed them, and then, with every mass set to 25 u, melted the middle of the stack at 5000 K, held it at 3200 K for 4.5 ps, cooled it to 1400 K in 9 ps and then to 100 K, and relaxed it. r²SCAN at 500 eV (PAW, Γ point, dipole correction) then relaxed it for up to 12 steps, towards 0.12 eV/Å. Atoms tagged 0 stayed where the potentials put them, and those tagged 2 moved as one body. The undoped stacks' and crystalline oxides' values were calculated beforehand in the DFT code, with the same PAW files. A threshold shift is the vacuum step of a blank, which is the same stack with a layer of HfO₂, less this stack's.", "check_against_measurements": "This method missed its check: for six elements, differences between mean shifts were 0.32 V off, where 0.25 was allowed and predicting no change gives 0.44. That supports a large change's direction, and not its size. The other quantities are unchecked. No measured shift was compared for Ba. No measured shift was compared for Th.", "limits": "There is no silicon channel, gate metal or fixed charge, and the layer was put at the interface by hand. The potentials have no explicit long-range electrostatics. PET-MAD's energies favour large dipoles more than r²SCAN's do, so it probably exaggerates differences between layers. The slab's free faces can set its gap. The melt's height is fixed by an assumed volume for each oxide, which the added thickness mostly repeats.", "note": "This is one small glass. Its step scatters from glass to glass by 0.6 to 1.2 V, depending on the layer, so only the mean of many is a prediction. A state's shares are as the DFT code divides it among the atoms, and another division would give other shares.", "zero_of_the_shifts": "The blank only adds HfO₂ to HfO₂, which should shift nothing, yet its vacuum step lies 0.26 ± 0.05 V from that of the stack with no layer, for an unknown cause. So the zero of these shifts is unsure by about that much, and those from the blank were mostly more negative than the measured ones.", "threshold_shift_of_all_cells_V": {"mean": -0.793, "standard_error": 0.072, "cells": 128, "mean_from_the_stack_with_no_layer": -0.529}, "r2SCAN": {"vacuum_step_hafnia_less_silica_eV": 0.703, "slab_gap_eV": 4.344, "highest_filled_state_shares": {"Si": 0.0, "O": 0.95, "Hf": 0.05, "Th": 0.0, "Ba": 0.0}, "lowest_empty_state_shares": {"Si": 0.02, "O": 0.49, "Hf": 0.33, "Th": 0.14, "Ba": 0.02}, "threshold_shift_V": -1.099, "largest_force_left_eV_per_angstrom": 0.109, "dopants": {"Ba": {"effective_coordination_number": 6.55, "oxygen_bond_angstrom": 2.794, "share_of_its_oxygens_on_Si": 0.5, "share_of_its_oxygens_on_Hf": 0.56}, "Th": {"effective_coordination_number": 6.07, "oxygen_bond_angstrom": 2.345, "share_of_its_oxygens_on_Si": 0.48, "share_of_its_oxygens_on_Hf": 0.58}}, "Si_O_Si_bridges": 40, "oxygens_on_one_Si": 16, "O_O_bonds": 0}, "structure_from_the_learned_potentials": {"cell_angstrom": [10.5, 10.5, 31.0], "elements": "Si O O Si Si Si Si O O Si Si O Si O O O O O O Si O O Si O O O O Si O Si O Si O O O O O O Si O O O Si O Si O Si Si O Si O Si Si O O Si O O O O O O O Si O Si O O O O O O O O O O Hf O O O O O O Hf Hf O Hf Hf Hf Hf O Hf O O Hf Hf Hf O O O O O O Hf Hf O O O O O O O Hf O O Hf O O O O O Hf O Hf O O O O O O O Hf O Hf O Hf Hf O O O Hf O Hf Hf O O Th O O O Ba O Th Th O O O O Th O O Ba Th O Th O", "tags": "1110011111001010100011011001101010001010101110000111001010011011011101011112112112111111121112112111212211211121221112212111221212211211211122111111111111111111111111", "positions_angstrom": [[10.311, 7.918, 13.355], [5.004, 5.072, 10.545], [1.894, 9.067, 10.435], [3.596, 3.694, 6.792], [5.059, 10.08, 8.612], [8.084, 6.0, 14.151], [5.362, 2.886, 14.781], [3.946, 6.535, 13.808], [1.776, 7.807, 16.672], [5.386, 7.22, 13.716], [6.963, 6.134, 8.379], [6.933, 4.547, 8.67], [0.554, 9.704, 11.108], [4.485, 0.013, 5.402], [8.368, 4.931, 13.005], [4.47, 0.942, 7.916], [0.877, 0.305, 12.227], [0.477, 1.61, 8.059], [4.698, 9.013, 7.464], [1.615, 8.083, 7.251], [4.07, 7.449, 10.347], [10.34, 5.848, 9.514], [4.222, 6.594, 6.745], [10.496, 4.196, 11.603], [8.054, 3.596, 10.864], [10.227, 4.294, 7.401], [6.672, 10.283, 8.778], [3.435, 8.846, 10.869], [2.332, 2.629, 13.26], [5.058, 1.201, 6.398], [6.524, 6.296, 14.503], [3.952, 9.093, 6.0], [10.104, 10.375, 9.927], [4.401, 7.62, 5.464], [2.312, 8.982, 6.042], [0.42, 6.954, 7.178], [2.691, 4.872, 15.748], [8.428, 6.353, 7.677], [4.514, 3.664, 9.89], [5.656, 6.439, 7.487], [5.931, 7.123, 12.168], [4.059, 3.789, 8.34], [3.744, 2.474, 12.498], [3.523, 2.997, 10.974], [7.239, 3.267, 9.548], [4.502, 2.638, 5.948], [7.608, 0.792, 7.88], [0.862, 3.185, 7.876], [8.03, 2.126, 8.751], [5.402, 6.631, 10.722], [10.197, 8.489, 11.83], [0.864, 4.894, 10.386], [9.959, 5.845, 7.917], [2.048, 3.235, 6.776], [9.108, 2.34, 12.868], [10.395, 0.1, 8.313], [6.696, 6.94, 9.758], [1.39, 3.783, 9.303], [3.802, 5.15, 6.144], [4.425, 9.913, 10.076], [4.762, 3.513, 13.356], [8.996, 0.065, 7.45], [4.806, 6.637, 16.903], [7.629, 1.021, 15.488], [0.916, 9.347, 8.052], [9.043, 3.745, 12.126], [5.808, 2.641, 9.979], [4.519, 1.066, 12.595], [6.688, 1.162, 6.563], [2.05, 5.557, 11.212], [2.917, 7.122, 7.66], [6.582, 1.831, 14.464], [3.756, 7.506, 22.127], [8.173, 4.382, 18.025], [9.114, 7.662, 21.842], [6.703, 0.404, 25.598], [6.568, 5.472, 16.929], [8.789, 7.441, 13.879], [8.633, 6.18, 23.958], [5.75, 4.698, 18.567], [2.81, 9.604, 19.019], [9.897, 4.14, 23.217], [3.492, 8.99, 12.451], [8.002, 4.404, 20.033], [2.873, 6.195, 17.231], [7.439, 7.348, 17.137], [9.697, 3.931, 16.627], [5.386, 6.497, 20.97], [0.016, 2.52, 22.096], [5.231, 5.981, 24.468], [2.044, 6.66, 19.205], [5.58, 2.476, 22.546], [2.829, 4.395, 18.382], [3.544, 9.572, 24.426], [2.778, 8.148, 20.424], [10.29, 6.079, 22.63], [7.57, 7.759, 23.252], [3.477, 10.274, 21.485], [8.457, 0.144, 14.395], [9.806, 7.928, 18.704], [6.615, 4.982, 25.442], [0.321, 5.615, 17.272], [0.335, 7.681, 23.722], [5.463, 10.023, 24.408], [8.398, 8.005, 19.97], [9.76, 5.483, 20.508], [7.377, 2.847, 23.509], [6.254, 6.212, 22.77], [3.76, 2.491, 21.386], [3.886, 5.106, 20.795], [1.955, 2.644, 23.343], [10.392, 9.789, 16.917], [2.707, 0.715, 23.171], [6.029, 8.051, 24.578], [7.259, 6.371, 20.037], [6.831, 10.398, 20.904], [1.322, 3.831, 20.957], [6.349, 0.436, 22.791], [4.589, 4.267, 23.445], [8.811, 10.07, 20.948], [3.477, 6.712, 24.97], [2.828, 4.198, 22.417], [8.692, 2.082, 16.172], [1.883, 9.812, 17.168], [8.512, 9.438, 23.87], [9.856, 0.972, 23.313], [1.062, 8.407, 21.304], [8.868, 2.568, 25.548], [0.557, 3.132, 15.378], [1.804, 5.806, 22.936], [4.424, 1.458, 23.995], [0.9, 4.947, 19.31], [7.127, 9.445, 19.125], [8.145, 1.096, 24.429], [6.56, 8.475, 21.565], [10.208, 9.443, 22.568], [8.27, 4.223, 24.643], [9.038, 2.799, 20.719], [1.118, 1.033, 21.192], [6.261, 4.088, 21.088], [2.427, 7.839, 23.726], [1.422, 9.77, 23.474], [2.74, 0.928, 19.977], [4.678, 3.539, 19.702], [0.281, 9.042, 14.387], [4.2, 1.961, 15.42], [3.748, 10.208, 14.269], [3.84, 9.603, 16.451], [1.925, 0.598, 15.54], [1.536, 1.062, 18.233], [9.443, 0.952, 18.675], [3.913, 1.991, 18.661], [5.696, 8.812, 17.443], [0.08, 1.053, 14.184], [6.043, 1.684, 20.518], [0.242, 3.31, 18.224], [0.649, 6.567, 13.641], [6.857, 0.126, 16.566], [2.292, 5.127, 13.441], [8.586, 5.412, 15.592], [5.904, 3.997, 15.773], [7.134, 0.534, 12.114], [2.456, 2.711, 16.798], [4.728, 7.746, 19.524], [9.888, 7.67, 16.537], [5.504, 8.713, 14.343]]}, "structure_after_r2SCAN": {"cell_angstrom": [10.5, 10.5, 31.0], "elements": "Si O O Si Si Si Si O O Si Si O Si O O O O O O Si O O Si O O O O Si O Si O Si O O O O O O Si O O O Si O Si O Si Si O Si O Si Si O O Si O O O O O O O Si O Si O O O O O O O O O O Hf O O O O O O Hf Hf O Hf Hf Hf Hf O Hf O O Hf Hf Hf O O O O O O Hf Hf O O O O O O O Hf O O Hf O O O O O Hf O Hf O O O O O O O Hf O Hf O Hf Hf O O O Hf O Hf Hf O O Th O O O Ba O Th Th O O O O Th O O Ba Th O Th O", "tags": "1110011111001010100011011001101010001010101110000111001010011011011101011112112112111111121112112111212211211121221112212111221212211211211122111111111111111111111111", "positions_angstrom": [[10.14, 7.806, 13.261], [4.991, 5.087, 10.53], [1.887, 9.107, 10.474], [3.596, 3.694, 6.792], [5.059, 10.08, 8.612], [7.951, 5.929, 14.078], [5.273, 2.913, 14.709], [3.827, 6.481, 13.753], [1.608, 7.798, 16.677], [5.272, 7.151, 13.725], [6.963, 6.134, 8.379], [6.933, 4.547, 8.67], [0.5, 9.673, 11.126], [4.485, 0.013, 5.402], [8.272, 4.862, 12.943], [4.47, 0.942, 7.916], [0.73, 0.237, 12.29], [0.477, 1.61, 8.059], [4.698, 9.013, 7.464], [1.615, 8.083, 7.251], [4.041, 7.476, 10.341], [10.321, 5.837, 9.51], [4.222, 6.594, 6.745], [10.465, 4.169, 11.585], [8.048, 3.486, 10.867], [10.227, 4.294, 7.401], [6.672, 10.283, 8.778], [3.431, 8.876, 10.901], [2.274, 2.689, 13.186], [5.058, 1.201, 6.398], [6.391, 6.17, 14.458], [3.952, 9.093, 6.0], [10.094, 10.368, 9.917], [4.401, 7.62, 5.464], [2.312, 8.982, 6.042], [0.42, 6.954, 7.178], [2.527, 4.891, 15.756], [8.428, 6.353, 7.677], [4.503, 3.68, 9.887], [5.656, 6.439, 7.487], [5.863, 7.137, 12.184], [4.059, 3.789, 8.34], [3.682, 2.5, 12.444], [3.481, 3.001, 10.913], [7.228, 3.262, 9.542], [4.502, 2.638, 5.948], [7.608, 0.792, 7.88], [0.862, 3.185, 7.876], [8.03, 2.126, 8.751], [5.368, 6.65, 10.725], [10.145, 8.395, 11.738], [0.843, 4.885, 10.387], [9.959, 5.845, 7.917], [2.048, 3.235, 6.776], [9.1, 2.3, 12.901], [10.395, 0.1, 8.313], [6.676, 6.941, 9.759], [1.39, 3.783, 9.303], [3.802, 5.15, 6.144], [4.42, 9.925, 10.07], [4.69, 3.56, 13.297], [8.996, 0.065, 7.45], [4.686, 6.529, 16.926], [7.442, 0.989, 15.41], [0.916, 9.347, 8.052], [9.03, 3.685, 12.133], [5.792, 2.647, 9.964], [4.467, 1.104, 12.538], [6.688, 1.162, 6.563], [2.015, 5.563, 11.21], [2.917, 7.122, 7.66], [6.46, 1.836, 14.352], [3.51, 7.558, 22.078], [8.062, 4.353, 17.944], [8.866, 7.69, 21.813], [6.461, 0.441, 25.557], [6.477, 5.409, 16.9], [8.593, 7.384, 13.743], [8.39, 6.217, 23.916], [5.718, 4.556, 18.566], [2.484, 9.611, 19.013], [9.655, 4.177, 23.175], [3.543, 9.037, 12.475], [7.708, 4.433, 19.944], [2.727, 6.188, 17.257], [7.341, 7.296, 17.046], [9.562, 3.893, 16.567], [5.152, 6.578, 20.934], [-0.238, 2.568, 22.05], [4.988, 6.018, 24.426], [1.784, 6.648, 19.185], [5.339, 2.523, 22.519], [2.669, 4.412, 18.364], [3.301, 9.609, 24.384], [2.498, 8.143, 20.372], [10.05, 6.118, 22.588], [7.327, 7.796, 23.21], [3.233, 10.32, 21.444], [8.242, 0.073, 14.327], [9.594, 8.164, 18.612], [6.373, 5.019, 25.4], [0.099, 5.632, 17.226], [0.093, 7.718, 23.68], [5.221, 10.06, 24.366], [8.214, 8.037, 19.928], [9.493, 5.57, 20.398], [7.134, 2.884, 23.467], [6.012, 6.251, 22.724], [3.513, 2.533, 21.342], [3.691, 5.146, 20.764], [1.712, 2.68, 23.301], [10.259, 9.895, 16.667], [2.465, 0.752, 23.129], [5.786, 8.088, 24.536], [7.006, 6.427, 19.939], [6.584, 10.422, 20.857], [1.06, 3.904, 20.938], [6.106, 0.473, 22.749], [4.346, 4.304, 23.403], [8.568, 10.089, 20.914], [3.234, 6.749, 24.928], [2.59, 4.24, 22.374], [8.529, 2.006, 16.113], [1.745, 9.807, 17.091], [8.269, 9.475, 23.828], [9.613, 1.009, 23.272], [0.798, 8.419, 21.273], [8.625, 2.604, 25.506], [0.44, 3.022, 15.379], [1.561, 5.843, 22.894], [4.181, 1.495, 23.953], [0.632, 4.958, 19.265], [6.901, 9.448, 19.077], [7.903, 1.133, 24.387], [6.314, 8.499, 21.51], [9.958, 9.475, 22.555], [8.027, 4.26, 24.601], [8.811, 2.864, 20.642], [0.86, 1.102, 21.084], [6.041, 4.1, 21.088], [2.184, 7.876, 23.684], [1.179, 9.807, 23.432], [2.503, 0.951, 19.928], [4.474, 3.55, 19.688], [0.083, 8.911, 14.323], [4.104, 2.014, 15.37], [3.83, 10.277, 14.32], [3.712, 9.58, 16.491], [1.905, 0.54, 15.423], [1.374, 1.073, 18.111], [9.322, 0.902, 18.652], [3.702, 2.009, 18.633], [5.579, 8.718, 17.357], [-0.096, 0.871, 14.298], [5.799, 1.706, 20.474], [0.117, 3.299, 18.154], [0.434, 6.444, 13.592], [6.56, 0.128, 16.427], [2.166, 5.072, 13.45], [8.491, 5.369, 15.509], [5.844, 3.953, 15.747], [7.098, 0.658, 11.981], [2.323, 2.725, 16.773], [4.438, 7.764, 19.441], [9.73, 7.681, 16.47], [5.384, 8.57, 14.5]]}, "run_times": ["melt and quench of 2 cells with the learned potential PET-MAD, 64 runs (166 atoms): 2,287 to 4,981 s each on 4 vCPUs (AMD EPYC, Intel Xeon).", "r²SCAN relaxation, 128 runs (166 atoms): 161 to 1,592 s each on 16 vCPUs (AMD EPYC, Intel Xeon).", "HSE06 single point, 4 runs (166 atoms): 442 to 631 s each on 16 vCPUs (AMD EPYC)."]}